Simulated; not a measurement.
{"property": "the formation energy and dipole of a step, from a vicinal face", "crystal": "fcc Pt", "terrace": "(100)", "step": "the step along [011]", "vicinal_face": "(3 -1 1)", "PBEsol_sizes_ang": {"terraces' width": 4.15, "step's period": 2.77, "step's height": 1.96}, "series": ["The step along [011] on Pt(100), by the terraces' width", "The step along [011] between (100) terraces, on the (3 -1 1) faces of fcc crystals, by the crystal"], "method": "Plane-wave PAW DFT in VASP 6.6.1, in r²SCAN+rVV10, PBEsol, RPBE and LDA, with the dataset Pt (made for PBE), a cutoff of 400 eV and 0.3 eV of first-order Methfessel–Paxton smearing, from which the energies are extrapolated to none. In rVV10, b is 11.95. PBEsol relaxed the atoms, keeping their symmetry, until no force passed 0.007 eV/Å, with rough real-space projectors and 65 k-points in the whole zone. Each method's energy is a single point on that structure, stretched to the method's own bulk lattice, on 312 k-points in PBEsol and as dense a mesh in the others. Each slab's energy includes a small correction for the truncation of its Ewald sum. The runs have no spin. There is no spin–orbit, zero-point or thermal term. No reconstruction was tried, though some real faces and edges have one.", "definitions": "A vicinal face is a regular staircase of terraces and steps, each one layer high. The step's energy is the face's energy less that of its terraces, for each period or length of step, so it includes the steps' interaction at this spacing. The terraces' part is read from a straight line through the energies of relaxed flat slabs of 4 to 13 layers, whose single points have 1600 k-points, at as many Pt atoms for the area projected on the terrace. That fit, and the mean that gives the terrace's work function, weight the thicker slabs more. The dipole is the fall in the work function from the flat terrace's, times the face's area for each period of step and the vacuum's permittivity, and is positive with its positive end outward. Each slab was cut from the bulk crystal with a centre of inversion, so that its two faces are alike, and no atom is held. Lengths are in Å, and atoms are listed from the outermost in. Neighbours are those within 3.32 Å as cut. An atom's move and the mean change in its distances to them are from the slab as cut. Its d centre is the mean energy of its filled d states, relative to the Fermi level.", "known_errors": "This method missed our check against 13 measured step energies, some of which are free energies at high temperature. r²SCAN+rVV10's median error was 17% (PBEsol 11%, LDA 14%, RPBE 41%), within our mark of 20%, but only 61% of clearly different pairs came in the right order, where we asked for 80%. Its eight values on Cu, Ag, Pt and Pb were all within 20%, and two on TiN(100) within 31%. On Nb(110) it was five times the measured value, whose surface probably held oxygen. Its dipoles were 28% under the measured one on Cu(111), and 76% under on Pt(111). In PBEsol tests, steps' energies on Cu(111), Cu(100), Ru(0001), Mo(110) and Ir(111) stayed within ±1.5% in slabs 16 to 24 Å thick. Al's were up to 17% higher at 18 Å than at 24 Å with a denser k-mesh and wider smearing, and their dipoles were up to 3.5 times as large, or of the other sign. From 24 to 36 Å, four of Al's then stayed within ±3%, though their dipoles still moved by 10 to 28%. One on Ir(110) varied by ±9% from 18 to 30 Å, one on Pb(100) by ±10% from 18 to 24 Å, and one on Pb(111) by ±13% from 18 to 36 Å. On wide terraces of Cu and Ag, a k-mesh 1.7 times as dense each way moved them by 1 to 3%. Relaxing in each method moved those on Cu, Ru, Mo and TiN(100) by at most 0.5%. None of 13 steps found a lower structure when shaken in a cell twice as long.", "step_energy_meV_per_period": {"r²SCAN+rVV10": 139, "PBEsol": 134, "RPBE": 72, "LDA": 148}, "step_energy_meV_per_ang": {"r²SCAN+rVV10": 49.9, "PBEsol": 48.2, "RPBE": 25.5, "LDA": 53.5}, "agreement": "The methods agree on its sign, and their range is 62% of their mean.", "changes_in_PBEsol's_energy_per_period_in_numerical_checks": {"a slab about 13 Å thick in place of 18": "-6 meV (4%)", "a k-mesh about 1.25 times as coarse each way": "-2 meV (2%)", "the two flat slabs of the nearest thicknesses in place of the line through all": "-2 meV (1%)"}, "trial_with_spin": "In r²SCAN+rVV10, on the relaxation's k-mesh and begun with 1 μB on each transition-metal atom, the thinner slab kept no moment over 0.05 μB.", "vicinal_face's_surface_energy_J_per_m2": {"r²SCAN+rVV10": 2.35, "PBEsol": 2.196, "RPBE": 1.541, "LDA": 2.369}, "vicinal_face's_work_function_eV": {"r²SCAN+rVV10": 5.67, "PBEsol": 5.66, "RPBE": 5.39, "LDA": 5.91}, "step_dipole_debye_per_period": {"r²SCAN+rVV10": 0.05, "PBEsol": 0.047, "RPBE": 0.04, "LDA": 0.047}, "change_in_PBEsol's_dipole_on_the_thinner_slab": "+0.014 debye (29%)", "in_PBEsol": {"missing_neighbours_per_period_beyond_the_terraces'": 1.0, "estimate_from_the_terrace's_energy_and_square_roots_of_neighbour_counts_meV_per_period": 281, "fall_in_the_step's_energy_by_relaxation_meV_per_period": 115, "slab": {"face": "(3 -1 1)", "atoms": {"Pt": 14}, "thickness_in_the_terrace's_layers": 9.3, "cell_ang": [[2.769, 0.0, 0.0], [1.385, 4.593, 0.0], [0.0, 0.0, 27.4]], "upper_face's_atoms_that_lack_neighbours": ["Pt at 1.38 2.62 21.21; 7 neighbours; moved by +0.00 +0.12 -0.17; bonds -2.5%; d centre -2.66 eV", "Pt at 1.38 0.12 20.31; 10 neighbours; moved by +0.00 +0.12 +0.12; bonds +0.2%; d centre -2.99 eV"]}}, "terrace's_surface_energy_J_per_m2": {"r²SCAN+rVV10": 2.407, "PBEsol": 2.242, "RPBE": 1.607, "LDA": 2.411}, "terrace's_work_function_eV": {"r²SCAN+rVV10": 5.82, "PBEsol": 5.8, "RPBE": 5.51, "LDA": 6.05}, "bulk_lattices_ang": {"r²SCAN+rVV10": {"a": 3.935}, "PBEsol": {"a": 3.917}, "RPBE": {"a": 3.991}, "LDA": {"a": 3.902}}, "doubts": ["Some of these results are doubtful; see the notes after them."], "notes_on_the_results": {"doubts": ["The thinner slab moves PBEsol's dipole of 0.047 debye by 0.014, so the dipoles are only rough."]}, "run_times": ["r²SCAN+rVV10 fit of a bulk lattice, in VASP (1 atoms): 153 s on 16 vCPUs (AMD EPYC).", "PBEsol fit of a bulk lattice, in VASP (1 atoms): 38 s on 16 vCPUs (AMD EPYC).", "RPBE fit of a bulk lattice, in VASP (1 atoms): 43 s on 16 vCPUs (AMD EPYC).", "LDA fit of a bulk lattice, in VASP (1 atoms): 37 s on 16 vCPUs (AMD EPYC).", "PBEsol relaxation of a slab, in VASP, 12 runs (4 to 14 atoms): 46 to 587 s each on 16 vCPUs (AMD EPYC, Intel Xeon).", "r²SCAN+rVV10 single point of a slab, in VASP, 13 runs (4 to 14 atoms): 153 to 1,645 s each on 16 vCPUs (AMD EPYC).", "PBEsol single point of a slab, in VASP, 23 runs (4 to 14 atoms): 28 to 440 s each on 16 vCPUs (AMD EPYC, Intel Xeon).", "RPBE single point of a slab, in VASP, 11 runs (4 to 14 atoms): 48 to 697 s each on 16 vCPUs (AMD EPYC, Intel Xeon).", "LDA single point of a slab, in VASP, 20 runs (4 to 14 atoms): 49 to 669 s each on 16 vCPUs (AMD EPYC, Intel Xeon)."]}